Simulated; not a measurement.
{"formula": "In2Sn2S3", "space_group": "C2/c", "property": "orbital make-up of the electronic states", "method": {"name": "r²SCAN+rVV10, with Löwdin's projections of the states", "program": "our DFT code", "known_error": "In our tests on 61 crystals, our DFT code and VASP agreed within 0.05 eV on a centre and 1 point on a share nine times in ten, but another choice of orbitals often changes a share by 10 to 60% of itself, and typically moves a centre by 0.1 eV, or by 0.3 for an early metal's d and 0.7 for a metal's p."}, "notes": ["Our DFT code projects the states on free atoms' orbitals, made orthogonal by Löwdin's method, and our own script averages over energy, so counts and shares are approximate.", "A shell's centre is the mean energy of the middle 80% of its filled states, over all its element's atoms, and its marks are the means around their 10% and 90% points. Its count includes its share of the bonds, so a formally empty shell has one too.", "Energies are from the Fermi level, and states are counted down to −17 eV. A shell may have gaps between its marks, so its centre is a mean and needn't be a level. Weight in a distant band can pull a mark far out, and the centre too.", "Densities of states are of both spins, and are converged to about 5%, except beside narrow peaks and in dips. Those at the Fermi level are averaged over about 0.1 eV, so beside a steep edge they take in its tail.", "The rest of the states lies in shells that aren't named, such as most elements' outer s, or in no orbital, as between the atoms.", "These states are calculated without spin–orbit coupling, which would split In 5p and Sn 5p."], "caution": "The crystal's structure or ground state is in some doubt; see the notes after the results.", "values": {"filled_shells": {"In 5s": {"electrons_per_atom": 1.5, "centre_eV": -4.46, "lower_mark_eV": -7.9, "upper_mark_eV": -1.0}, "In 5p": {"electrons_per_atom": 1.3, "centre_eV": null, "lower_mark_eV": null, "upper_mark_eV": -1.6}, "Sn 5s": {"electrons_per_atom": 1.7, "centre_eV": -6.63, "lower_mark_eV": -10.3, "upper_mark_eV": -1.8}, "Sn 5p": {"electrons_per_atom": 1.8, "centre_eV": null, "lower_mark_eV": null, "upper_mark_eV": -2.0}, "S 3p": {"electrons_per_atom": 4.6, "centre_eV": -4.06, "lower_mark_eV": -7.1, "upper_mark_eV": -2.0}}, "states_at_the_fermi_level_per_eV_per_atom": 0.029, "mean_states_per_eV_per_atom_in_ranges_from_the_fermi_level": {"−1.5 to 0 eV": 0.18, "−0.3 to 0 eV": 0.017, "0 to 0.3 eV": 0.16, "0 to 1.5 eV": 0.38}, "shares_at_the_fermi_level_percent": {"In 5p": 37, "Sn 5p": 27, "S 3p": 11, "In 5s": 8, "Sn 5s": 5, "the rest": 12}, "states_at_the_fermi_level_per_eV_per_atom_of_its_element": {"In 5s": 0.008, "In 5p": 0.037, "Sn 5s": 0.005, "Sn 5p": 0.027, "S 3p": 0.007}}, "structure": {"cell": {"a": 12.351, "b": 8.176, "c": 7.119, "beta": 103.54}, "sites": [["In", "8f", 0.1056, 0.1302, 0.0661], ["Sn", "8f", 0.1298, 0.3629, 0.4774], ["S", "4e", 0, 0.5757, 0.25], ["S", "8f", 0.2611, 0.4162, 0.1793]], "relaxed_in": "r²SCAN+rVV10", "starting_structure": "a calculated one from the Open Quantum Materials Database"}, "ground_state": {"method": "r²SCAN+rVV10", "program": "our DFT code", "energy_above_hull_meV_per_atom": 131, "magnetic_order": "none"}, "notes_on_the_results": {"notes": ["Part of In 5p lies far down, among the s bands, which pull its lower mark down to −14.0 eV, and can pull its centre too, which comes out at −5.27 eV, so neither is given as a value.", "Part of Sn 5p lies far down, among the s bands, which pull its lower mark down to −13.2 eV, and can pull its centre too, which comes out at −5.17 eV, so neither is given as a value.", "Within 1.5 eV of the Fermi level the density of states, per eV and atom and averaged over about 0.1 eV, is highest (0.56) at +1.45 eV. Within 1.5 eV of the Fermi level it is lowest (0.013) at −0.10 eV.", "The remaining notes are on the crystal's structure and ground state.", "The crystal's relaxation moved far from the starting structure.", "The ground state's bands, in r²SCAN+rVV10, touch or overlap only slightly, and that functional can close a real gap."]}, "run_times": {"this_property": ["Our DFT code, r²SCAN+rVV10 single point with density of states (14 atoms, 180 k-points, 10×10×10 k-mesh for the density of states): 51 s on 16 vCPUs (AMD EPYC)."]}}